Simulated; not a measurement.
{"formula": "NH3BH3", "space_group": "Pmn2_1", "property": "orbital make-up of the electronic states", "method": {"name": "r²SCAN+rVV10, with Löwdin's projections of the states", "program": "our DFT code", "known_error": "In our tests on 61 crystals, our DFT code and VASP agreed within 0.05 eV on a centre and 1 point on a share nine times in ten, but another choice of orbitals often changes a share by 10 to 60% of itself, and typically moves a centre by 0.1 eV, or by 0.3 for an early metal's d and 0.7 for a metal's p."}, "notes": ["Our DFT code projects the states on free atoms' orbitals, made orthogonal by Löwdin's method, and our own script averages over energy, so counts and shares are approximate.", "A shell's centre is the mean energy of the middle 80% of its filled states, over all its element's atoms, and its marks are the means around their 10% and 90% points. Its count includes its share of the bonds, so a formally empty shell has one too.", "What a shell has below the lowest energy that is counted, as in the 2s bands of N, O and F, is left out, so its count can be short.", "Energies are from the valence-band top, and states are counted down to −12 eV. A shell may have gaps between its marks, so its centre is a mean and needn't be a level. Weight in a distant band can pull a mark far out, and the centre too.", "The shares of the highest filled and the lowest empty state are means over any states that are degenerate with them. Those within 0.3 eV can differ, since a flatter band nearby can outweigh that state.", "The remaining notes are on the crystal's structure and ground state.", "In a crystal of molecules, the gap in r²SCAN+rVV10 was typically 35 to 45% narrower than by G₀W₀ in our tests."], "caution": "Some of these results are doubtful; see the notes after them.", "values": {"filled_shells": {"N 2p": {"electrons_per_atom": 4.2, "centre_eV": -5.88, "lower_mark_eV": -7.1, "upper_mark_eV": -2.4}, "H 1s": {"electrons_per_atom": 0.7, "centre_eV": -3.28, "lower_mark_eV": -7.0, "upper_mark_eV": -0.5}, "B 2p": {"electrons_per_atom": 2.5, "centre_eV": -1.17, "lower_mark_eV": -3.9, "upper_mark_eV": -0.4}}, "shares_within_0.3_eV_of_the_valence_band_top_percent": {"H 1s": 52, "B 2p": 45, "N 2p": 3, "the rest": 1}, "shares_within_0.3_eV_of_the_conduction_band_bottom_percent": {"H 1s": 35, "B 2p": 20, "N 2p": 3, "the rest": 43}, "shares_of_the_highest_filled_state_percent": {"H 1s": 52, "B 2p": 45, "N 2p": 3, "the rest": 1}, "shares_of_the_lowest_empty_state_percent": {"H 1s": 33, "B 2p": 22, "N 2p": 2, "the rest": 43}}, "structure": {"cell": {"a": 5.518, "b": 4.501, "c": 4.902}, "sites": [["N", "2a", 0, 0.2482, 0], ["H", "2a", 0, 0.4724, 0.0273], ["H", "2a", 0, 0.8873, 0.6728], ["H", "4b", 0.1494, 0.1674, 0.0984], ["H", "4b", 0.1812, 0.2605, 0.5809], ["B", "2a", 0, 0.1587, 0.687]], "relaxed_in": "r²SCAN+rVV10", "starting_structure": "a measured one from the Crystallography Open Database"}, "ground_state": {"method": "r²SCAN+rVV10", "program": "our DFT code", "energy_above_hull_meV_per_atom": 48, "magnetic_order": "none"}, "notes_on_the_results": {"notes": ["The rest of the states lies in shells that aren't named, such as most elements' outer s, or in no orbital, as between the atoms. At the conduction-band bottom it is so large that the named shells are a poor description.", "The remaining notes are on the crystal's structure and ground state.", "Its volume ends 7% smaller and its cell's b ends 8% shorter than in the measured structure from which it began. The calculation leaves out thermal and zero-point expansion."]}, "run_times": {"this_property": ["Our DFT code, r²SCAN+rVV10 single point with density of states (16 atoms, 150 k-points, 1,440-point k-mesh for the density of states): 9 s on 16 vCPUs (AMD EPYC)."]}}